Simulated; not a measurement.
{"formula": "VCoIr6", "space_group": "P4/mmm", "property": "magnetic ground state among collinear orders", "method": {"name": "r²SCAN", "program": "dft", "known_error": "On metals of V to Ni other than oxides and halides in our tests, it told rightly whether a magnet has a net moment or is an antiferromagnet in 82 of 96, made strong magnets' net moments 14% too large on average, and gave moments to 13 of 22 that have no magnetic order. Its competing phases and elements may have used any of our builds. Put on one zero, their energies agreed within 0.13 meV per atom in nine of ten, but about one magnetic run in fifty ended in another state."}, "notes": ["The moments are spins alone, and a site's is that within a sphere whose radius is about 0.4 of its atom's shortest bond.", "The values with spin–orbit coupling rest on a further run, with no atom moved and the spins started along c. All the others leave it out.", "r²SCAN puts the magnetic metals Cr, Fe and Co too low in energy beside many of their compounds, so one that has been made can seem unstable, most of all where that element is among its competing phases.", "Plain r²SCAN's moments in the antiferromagnetic metals that we tested were about right where the measured ones are large, but 1 to 2 μB too high where those are about 2 μB or less. Plain r²SCAN also gives moments, small or large, to many metals that have no magnetic order."], "caution": "Some of these results are doubtful; see the notes after them.", "structure": {"cell": {"a": 5.372, "c": 3.798}, "sites": [["V", "1a", 0, 0, 0], ["Co", "1c", 0.5, 0.5, 0], ["Ir", "2f", 0, 0.5, 0], ["Ir", "4k", 0.25, 0.25, 0.5]], "relaxed_in": "r²SCAN", "starting_structure": "a calculated one from the Alexandria database"}, "values": {"magnetic_order": "antiferromagnetic", "kind_of_order_is_decided_in_this_method": true, "net_moment_μB_per_formula_unit": 0.0, "site_moments_μB": {"Co": [2.14, -2.14]}, "with_spin_orbit": {"sizes_of_spin_moments_μB": {"Co": 2.1}}, "without_it_on_the_same_k_points": {"sizes_of_spin_moments_μB": {"Co": 2.14}}, "list_of_orders": [{"order": "the ground state's order (spins opposed in all of the Co–Co pairs at 3.80 Å and all at 5.37 Å)", "energy_meV_per_magnetic_atom": -54}, {"order": "spins opposed in all of the Co–Co pairs at 3.80 Å and half at 5.37 Å", "energy_meV_per_magnetic_atom": -40}, {"order": "spins opposed in none of the Co–Co pairs at 3.80 Å and half at 5.37 Å", "energy_meV_per_magnetic_atom": -26}, {"order": "spins opposed in none of the Co–Co pairs at 3.80 Å and all at 5.37 Å", "energy_meV_per_magnetic_atom": -14.1}, {"order": "parallel spins", "energy_meV_per_magnetic_atom": 0}]}, "ground_state": {"method": "r²SCAN", "program": "dft", "energy_above_hull_meV_per_atom": 30}, "notes_on_the_results": {"notes": ["By their coarse meshes of k-points, the list's energies can be several meV off.", "Spins are opposed in all of the Co–Co pairs at 3.80 Å and in all at 5.37 Å. The spins form alternating (111) layers, 2.7 Å apart.", "This is the lowest state found from seven collinear starts. The list's distances and energies, per Co, are from rougher runs with fewer k-points, on the structure relaxed from parallel spins. With the full k-points, and relaxed only where that promised a gain, this state lies 47 meV per Co below parallel spins. Relaxing this order promised next to no gain, so its structure is the one to which the parallel start relaxed. The list leaves out further states, from −4.4 up."]}}